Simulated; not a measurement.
{"formula": "LaMgCuSn2", "space_group": "I-4m2", "property": "plasma frequency and Fermi velocity", "method": {"name": "r²SCAN", "program": "The DFT code and BoltzTraP2 26.3.1", "known_error": "In our tests on 28 metals, its plasma frequencies missed the measured ones by 13% in the median and were mostly too high, most of all in the magnets Fe and FeSn, at 1.7 and 2.6 times the measured."}, "notes": ["BoltzTraP2 interpolated the bands from 3053 irreducible k-points. The sums over the Fermi surface are at 300 K, without spin–orbit coupling. The plasma frequency is Drude's, unscreened. All electrons are taken to have one mean free path λ, which isn't calculated. Correlations that make electrons heavier are left out."], "values": {"plasma_frequency_eV": 3.24, "rms_fermi_velocity_1e5_m_per_s": 3.98, "resistivity_times_mean_free_path_1e-16_ohm_m2": 21.2, "lowest_plasma_frequency_eV": 2.85, "highest_plasma_frequency_eV": 3.89, "resistivity_times_mean_free_path_along_best_axis_1e-16_ohm_m2": 13.9, "resistivity_times_mean_free_path_along_worst_axis_1e-16_ohm_m2": 28.9}, "structure": {"cell": {"a": 4.497, "c": 11.906}, "sites": [["La", "2a", 0, 0, 0], ["Mg", "2c", 0, 0.5, 0.25], ["Cu", "2d", 0, 0.5, 0.75], ["Sn", "4e", 0, 0, 0.3813]], "relaxed_in": "r²SCAN", "starting_structure": "a calculated one from the Alexandria database"}, "ground_state": {"method": "r²SCAN", "program": "dft", "energy_above_hull_meV_per_atom": 83, "magnetic_order": "none"}, "notes_on_the_results": {"notes": ["The plasma frequency is 2.85 eV in the ab plane and 3.89 along c, with a root mean square of 3.24. On their own k-mesh, these sums have 0.61 states per eV and atom at the Fermi level.", "The resistivity times λ is 28.9 × 10⁻¹⁶ Ω m² in the ab plane and 13.9 along c, with a harmonic mean of 21.2."]}, "run_times": {"this_property": ["r²SCAN single point with band energies, 6 runs (5 atoms, 400 k-points): from 22 s (bands at 87 k-points) to 69 s (bands at 320 k-points) on 4 vCPUs, summing to 4.0 min.", "r²SCAN single point with band energies, 4 runs (5 atoms, 400 k-points): from 10 s (bands at 444 k-points) to 21 s (bands at 1,526 k-points) on 16 vCPUs, summing to 60 s.", "BoltzTraP2, band interpolation and Boltzmann transport, 5 runs (5 atoms, 4 bands): from 6 s (87 irreducible k-points) to 66 s (3,053 irreducible k-points) on 4 vCPUs (Intel Xeon), summing to 97 s.", "Together these used 38 vCPU-minutes."]}}